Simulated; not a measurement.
{"material": "amorphous Ga₀.₇Ba₀.₃O₁.₃₅ on Si", "family": "amorphous insulators on silicon, germanium and other cubic channels", "design": {"channel": "Si", "host": "Ga", "guest": "Ba", "share": 0.3, "nitrogen": 0}, "what": "one periodic stack of amorphous Ga₀.₇Ba₀.₃O₁.₃₅ and Si(001), with two interfaces", "formula": "Ba16Ga38O89Si88", "method": "A stack is periodic, with two abrupt interfaces on Si(001), and has no native oxide, interlayer, hydrogen or fixed charge. The insulator has just enough extra anions to take the electrons of the faces' cut bonds. The insulator was melted and quenched between the faces by the learned potential PET-MAD, with every mass set to 25 u, under restraints that keep the channel whole, its back bonds free of anions, the anions apart and the film unpolarised. Then r²SCAN relaxed it for up to about eight steps at one k-point, with the channel's inner planes held, and lined up the two sides by the potentials at their atoms. The insulator's edges are medians over 6 cells of the glass alone, which PET-MAD quenched and r²SCAN relaxed. They are from PBE0 with 1/ε∞ of exact exchange, in one snapshot of PET-MAD's zero-point and 300 K vibrations. The channel's edges are HSE06's at r²SCAN's lattice, with the valence edge raised as spin–orbit coupling raises r²SCAN's. The code is our DFT code, but for the channel's lattice and spin–orbit shift and the glass's ε∞, which are VASP's.", "check_against_measurements": {"summary": "This method failed its check, against internal photoemission from one group on 12 channels and photoemission from seven groups on silicon. Between channels, a change in the insulator's conduction edge over the channel's valence edge was 0.68 eV off (root mean square), where 0.5 was allowed and predicting no change gives 0.70. A change of insulator was 0.69 eV off for electrons, against 0.64, and 0.87 for holes, against 0.92. Without silica, both were about twice as far off as predicting no change. Against internal photoemission, the conduction edges of insulators other than silica lay 0.5 eV too low on silicon, on average, and 0.5 eV too high on germanium. Barriers for holes were 0.7 eV too high on average, and Al₂O₃'s and HfO₂'s on silicon 0.9 to 2.3 eV too high. Nine of the alloy channels weren't compared, SiGe among them. The channel's gap, which the barrier for electrons subtracts, is unchecked, as are the density, the permittivity and the bonds.", "properties": {}}, "caveats": ["The potential feels no long-range field, and it sets where the ions near the interface end up, and so the interface's dipole. Melting eight pairs again in r²SCAN moved their mean barriers by up to 0.7 eV, and the standard errors leave that out.", "A stack has a gap if r²SCAN gives it over 0.3 eV at its one k-point. The others are averaged in, and the mean is unsound if they are the majority.", "By our own rule, a cell is partly crystallised if its cations' strongest Bragg peak is over half a perfect crystal's. Glassy ones have 0.15 to 0.4 of it, and some lie between.", "The hybrid's gaps of these glasses can miss those of real films by about 2 eV either way. Silica's is 9.9 eV against a measured 8.9 (Afanas'ev and Stesmans, 2000)."], "this_stack": {"electron_barrier_ev": 0.183, "hole_barrier_ev": 3.764, "r2scan_gap_at_one_k_point_ev": 0.718}, "mean_of_all_stacks": {"electron_barrier_ev": 0.167, "hole_barrier_ev": 3.78, "percent_with_a_gap": 60.0}, "partly_crystallised": false, "strongest_bragg_peak_of_the_cations": 0.182, "mean_atom_of_the_channel_faces": {"bonds_to_insulator_anions": 2.0, "bonds_to_insulator_cations": 0.062, "bonds_along_the_face": 0.0, "share_with_under_four_bonds": 0.0}, "largest_force_left_ev_angstrom": 0.107, "quench_ps": 14.1, "structure_from_learned_potential": {"lattice_angstrom": [[10.88, 0.0, 0.0], [0.0, 10.88, 0.0], [0.0, 0.0, 34.553]], "sites_fractional": [["Si", 0.9859, 0.9836, 0.3881], ["Si", 0.2753, 0.2643, 0.3915], ["Si", 0.9937, 0.4934, 0.3948], ["Si", 0.2846, 0.7762, 0.3966], ["Si", 0.4838, 0.9931, 0.3875], ["Si", 0.7822, 0.2878, 0.3976], ["Si", 0.4907, 0.4681, 0.3967], ["Si", 0.7637, 0.7806, 0.3922], ["Si", 0.1265, 0.3767, 0.3554], ["Si", 0.3752, 0.1293, 0.3493], ["Si", 0.1331, 0.8697, 0.3543], ["Si", 0.385, 0.6237, 0.359], ["Si", 0.6334, 0.3753, 0.3553], ["Si", 0.8755, 0.1354, 0.3557], ["Si", 0.626, 0.8813, 0.3518], ["Si", 0.8714, 0.6246, 0.3561], ["Si", 0.0031, 0.2528, 0.3152], ["Si", 0.2485, 0.9995, 0.3137], ["Si", 0.0007, 0.7469, 0.3158], ["Si", 0.2543, 0.5037, 0.317], ["Si", 0.5072, 0.2538, 0.3141], ["Si", 0.7533, 0.0076, 0.3148], ["Si", 0.501, 0.7485, 0.3156], ["Si", 0.7505, 0.5029, 0.3151], ["Si", 0.125, 0.125, 0.2755], ["Si", 0.375, 0.375, 0.2755], ["Si", 0.125, 0.625, 0.2755], ["Si", 0.375, 0.875, 0.2755], ["Si", 0.625, 0.125, 0.2755], ["Si", 0.875, 0.375, 0.2755], ["Si", 0.625, 0.625, 0.2755], ["Si", 0.875, 0.875, 0.2755], ["Si", 0.0, 0.0, 0.2362], ["Si", 0.25, 0.25, 0.2362], ["Si", 0.0, 0.5, 0.2362], ["Si", 0.25, 0.75, 0.2362], ["Si", 0.5, 0.0, 0.2362], ["Si", 0.75, 0.25, 0.2362], ["Si", 0.5, 0.5, 0.2362], ["Si", 0.75, 0.75, 0.2362], ["Si", 0.125, 0.375, 0.1968], ["Si", 0.375, 0.125, 0.1968], ["Si", 0.125, 0.875, 0.1968], ["Si", 0.375, 0.625, 0.1968], ["Si", 0.625, 0.375, 0.1968], ["Si", 0.875, 0.125, 0.1968], ["Si", 0.625, 0.875, 0.1968], ["Si", 0.875, 0.625, 0.1968], ["Si", 0.0, 0.25, 0.1574], ["Si", 0.25, 0.0, 0.1574], ["Si", 0.0, 0.75, 0.1574], ["Si", 0.25, 0.5, 0.1574], ["Si", 0.5, 0.25, 0.1574], ["Si", 0.75, 0.0, 0.1574], ["Si", 0.5, 0.75, 0.1574], ["Si", 0.75, 0.5, 0.1574], ["Si", 0.125, 0.125, 0.1181], ["Si", 0.375, 0.375, 0.1181], ["Si", 0.125, 0.625, 0.1181], ["Si", 0.375, 0.875, 0.1181], ["Si", 0.625, 0.125, 0.1181], ["Si", 0.875, 0.375, 0.1181], ["Si", 0.625, 0.625, 0.1181], ["Si", 0.875, 0.875, 0.1181], ["Si", 0.9982, 0.001, 0.0769], ["Si", 0.2479, 0.2513, 0.0771], ["Si", 0.9987, 0.5023, 0.0785], ["Si", 0.2503, 0.7488, 0.0773], ["Si", 0.498, 0.0015, 0.0781], ["Si", 0.7544, 0.2441, 0.0794], ["Si", 0.4966, 0.5024, 0.0778], ["Si", 0.7474, 0.7527, 0.0774], ["Si", 0.1232, 0.3807, 0.0379], ["Si", 0.3725, 0.1251, 0.0376], ["Si", 0.1237, 0.8762, 0.0376], ["Si", 0.3732, 0.6235, 0.0354], ["Si", 0.6236, 0.3675, 0.0434], ["Si", 0.8716, 0.1214, 0.0353], ["Si", 0.6203, 0.876, 0.0374], ["Si", 0.8738, 0.6278, 0.0383], ["Si", 0.9815, 0.2722, 0.9989], ["Si", 0.2677, 0.9792, 0.9968], ["Si", 0.0145, 0.7367, 0.9975], ["Si", 0.2238, 0.5234, 0.9949], ["Si", 0.5182, 0.2377, 0.0005], ["Si", 0.7157, 0.0202, 0.9945], ["Si", 0.4784, 0.7707, 0.9966], ["Si", 0.7612, 0.4742, 0.0052], ["O", 0.8584, 0.714, 0.7668], ["Ba", 0.039, 0.569, 0.6279], ["O", 0.0288, 0.8945, 0.7421], ["O", 0.224, 0.021, 0.9544], ["Ba", 0.2485, 0.5237, 0.4811], ["O", 0.9683, 0.7811, 0.9554], ["Ba", 0.7982, 0.0151, 0.738], ["O", 0.4419, 0.8046, 0.6564], ["O", 0.5301, 0.7865, 0.4886], ["Ga", 0.1452, 0.7886, 0.5451], ["O", 0.8678, 0.3726, 0.9857], ["Ga", 0.3964, 0.1299, 0.4571], ["O", 0.204, 0.2087, 0.5317], ["O", 0.3249, 0.3988, 0.7308], ["O", 0.8903, 0.4721, 0.5634], ["O", 0.5457, 0.4758, 0.4407], ["Ba", 0.5892, 0.9883, 0.5313], ["O", 0.0534, 0.7624, 0.838], ["O", 0.6545, 0.1934, 0.8243], ["Ga", 0.6868, 0.6826, 0.7561], ["O", 0.1012, 0.3064, 0.7685], ["Ga", 0.6916, 0.022, 0.8992], ["O", 0.1176, 0.6309, 0.987], ["Ga", 0.7545, 0.6257, 0.6744], ["O", 0.2645, 0.6151, 0.6747], ["Ba", 0.1206, 0.9932, 0.8141], ["Ba", 0.0207, 0.1939, 0.472], ["Ga", 0.7231, 0.3957, 0.7293], ["O", 0.9096, 0.0775, 0.7949], ["Ga", 0.9945, 0.7322, 0.7318], ["O", 0.035, 0.4206, 0.5019], ["O", 0.3601, 0.8837, 0.8198], ["Ga", 0.1282, 0.0033, 0.7152], ["Ga", 0.8279, 0.1545, 0.8324], ["O", 0.7484, 0.7893, 0.5314], ["Ga", 0.9252, 0.5538, 0.5158], ["O", 0.1894, 0.4042, 0.8413], ["O", 0.905, 0.2303, 0.5509], ["O", 0.7268, 0.2552, 0.44], ["O", 0.3776, 0.01, 0.564], ["O", 0.2409, 0.142, 0.8619], ["Ba", 0.4037, 0.9164, 0.8949], ["Ga", 0.3282, 0.7683, 0.6935], ["O", 0.443, 0.3452, 0.8699], ["O", 0.4993, 0.0619, 0.6414], ["O", 0.3728, 0.7842, 0.7436], ["O", 0.3697, 0.2524, 0.6079], ["O", 0.6386, 0.8695, 0.879], ["Ga", 0.5696, 0.9075, 0.6441], ["O", 0.5486, 0.0226, 0.7615], ["O", 0.5888, 0.8477, 0.5932], ["Ga", 0.5455, 0.1716, 0.7839], ["Ga", 0.1955, 0.5084, 0.7106], ["Ba", 0.393, 0.6812, 0.5956], ["O", 0.3851, 0.8866, 0.4], ["Ga", 0.4785, 0.4245, 0.7609], ["Ga", 0.626, 0.7471, 0.843], ["O", 0.0462, 0.6687, 0.5245], ["Ga", 0.7763, 0.3416, 0.5546], ["Ga", 0.9199, 0.6903, 0.8175], ["Ba", 0.2626, 0.668, 0.8025], ["O", 0.7054, 0.5053, 0.9625], ["Ga", 0.0063, 0.2856, 0.7227], ["O", 0.2945, 0.7385, 0.5236], ["Ga", 0.6921, 0.7227, 0.5772], ["O", 0.5457, 0.1037, 0.8931], ["O", 0.7499, 0.973, 0.9505], ["O", 0.4286, 0.5018, 0.803], ["O", 0.3708, 0.3768, 0.4025], ["Ba", 0.9908, 0.7858, 0.4601], ["O", 0.9005, 0.3785, 0.4085], ["O", 0.2636, 0.7479, 0.4432], ["O", 0.6029, 0.7815, 0.7904], ["O", 0.2533, 0.1986, 0.434], ["O", 0.5757, 0.294, 0.7416], ["O", 0.5941, 0.5873, 0.5702], ["O", 0.2413, 0.0901, 0.7435], ["Ga", 0.5085, 0.4955, 0.85], ["O", 0.0792, 0.3999, 0.6892], ["O", 0.6611, 0.4241, 0.8556], ["O", 0.1141, 0.6185, 0.743], ["O", 0.0364, 0.2284, 0.9585], ["O", 0.7264, 0.9428, 0.6624], ["O", 0.6431, 0.3235, 0.5861], ["O", 0.1381, 0.3805, 0.5876], ["Ga", 0.4594, 0.8864, 0.7776], ["O", 0.7754, 0.6589, 0.8452], ["Ba", 0.0038, 0.1705, 0.627], ["O", 0.9543, 0.5204, 0.8184], ["O", 0.8837, 0.4919, 0.9022], ["O", 0.8376, 0.0525, 0.875], ["Ga", 0.8505, 0.8408, 0.6491], ["O", 0.0294, 0.0116, 0.4314], ["O", 0.1128, 0.9434, 0.5269], ["O", 0.3876, 0.247, 0.7927], ["O", 0.6164, 0.1292, 0.9883], ["O", 0.6674, 0.7239, 0.7057], ["O", 0.4662, 0.3081, 0.9647], ["O", 0.5197, 0.0654, 0.4265], ["Ba", 0.741, 0.716, 0.9292], ["Ga", 0.6044, 0.3356, 0.4677], ["Ga", 0.2619, 0.251, 0.7549], ["O", 0.3422, 0.9936, 0.4861], ["O", 0.1608, 0.7658, 0.5983], ["Ga", 0.0444, 0.3729, 0.8162], ["O", 0.7881, 0.6957, 0.6232], ["O", 0.9739, 0.9312, 0.6297], ["O", 0.8424, 0.2844, 0.7334], ["O", 0.7347, 0.4604, 0.6788], ["Ga", 0.7913, 0.3887, 0.9327], ["O", 0.8105, 0.5976, 0.4818], ["O", 0.9043, 0.3071, 0.8392], ["Ba", 0.9916, 0.017, 0.9314], ["O", 0.8816, 0.8753, 0.3929], ["O", 0.7292, 0.2561, 0.9112], ["O", 0.4993, 0.6553, 0.8638], ["Ga", 0.1398, 0.8974, 0.6312], ["Ga", 0.0261, 0.3533, 0.5502], ["O", 0.1952, 0.8815, 0.6818], ["O", 0.064, 0.5652, 0.4283], ["Ga", 0.8239, 0.4667, 0.8516], ["Ga", 0.3621, 0.0823, 0.6119], ["Ga", 0.5989, 0.2591, 0.876], ["Ga", 0.6866, 0.7144, 0.4861], ["Ga", 0.3672, 0.8197, 0.4824], ["O", 0.4848, 0.2341, 0.4868], ["O", 0.1984, 0.0509, 0.6201], ["O", 0.3848, 0.4376, 0.547], ["Ga", 0.5518, 0.4333, 0.5541], ["O", 0.3711, 0.8738, 0.9877], ["O", 0.6413, 0.5158, 0.7573], ["O", 0.7284, 0.7729, 0.437], ["Ga", 0.2861, 0.3138, 0.5673], ["O", 0.2446, 0.4798, 0.9513], ["O", 0.0209, 0.1295, 0.6995], ["O", 0.6678, 0.3914, 0.5145], ["Ba", 0.0941, 0.595, 0.9055], ["Ga", 0.2488, 0.0419, 0.5317], ["Ba", 0.2732, 0.2519, 0.9331], ["O", 0.9176, 0.7108, 0.6829], ["Ga", 0.3086, 0.279, 0.8424], ["Ba", 0.5513, 0.2854, 0.6535], ["O", 0.5319, 0.7379, 0.9555]]}, "structure_after_r2scan": {"lattice_angstrom": [[10.88, 0.0, 0.0], [0.0, 10.88, 0.0], [0.0, 0.0, 34.553]], "sites_fractional": [["Si", 0.985, 0.9822, 0.3898], ["Si", 0.2741, 0.2651, 0.3916], ["Si", 0.9911, 0.4887, 0.3951], ["Si", 0.2832, 0.7763, 0.3959], ["Si", 0.4821, 0.9913, 0.3893], ["Si", 0.7776, 0.2849, 0.3978], ["Si", 0.4887, 0.4685, 0.3971], ["Si", 0.7624, 0.7788, 0.3923], ["Si", 0.1251, 0.3756, 0.3554], ["Si", 0.375, 0.1277, 0.3505], ["Si", 0.131, 0.871, 0.3547], ["Si", 0.3842, 0.6238, 0.3591], ["Si", 0.6309, 0.3749, 0.3557], ["Si", 0.8744, 0.1336, 0.3567], ["Si", 0.6242, 0.8811, 0.3529], ["Si", 0.8706, 0.6237, 0.3568], ["Si", 0.0015, 0.2512, 0.3153], ["Si", 0.2483, 0.9992, 0.3139], ["Si", 0.0001, 0.7464, 0.316], ["Si", 0.2539, 0.5026, 0.3168], ["Si", 0.5058, 0.2521, 0.3143], ["Si", 0.7526, 0.0062, 0.3152], ["Si", 0.5006, 0.7489, 0.3156], ["Si", 0.75, 0.5022, 0.3152], ["Si", 0.125, 0.125, 0.2755], ["Si", 0.375, 0.375, 0.2755], ["Si", 0.125, 0.625, 0.2755], ["Si", 0.375, 0.875, 0.2755], ["Si", 0.625, 0.125, 0.2755], ["Si", 0.875, 0.375, 0.2755], ["Si", 0.625, 0.625, 0.2755], ["Si", 0.875, 0.875, 0.2755], ["Si", 0.0, 0.0, 0.2362], ["Si", 0.25, 0.25, 0.2362], ["Si", 0.0, 0.5, 0.2362], ["Si", 0.25, 0.75, 0.2362], ["Si", 0.5, 0.0, 0.2362], ["Si", 0.75, 0.25, 0.2362], ["Si", 0.5, 0.5, 0.2362], ["Si", 0.75, 0.75, 0.2362], ["Si", 0.125, 0.375, 0.1968], ["Si", 0.375, 0.125, 0.1968], ["Si", 0.125, 0.875, 0.1968], ["Si", 0.375, 0.625, 0.1968], ["Si", 0.625, 0.375, 0.1968], ["Si", 0.875, 0.125, 0.1968], ["Si", 0.625, 0.875, 0.1968], ["Si", 0.875, 0.625, 0.1968], ["Si", 0.0, 0.25, 0.1574], ["Si", 0.25, 0.0, 0.1574], ["Si", 0.0, 0.75, 0.1574], ["Si", 0.25, 0.5, 0.1574], ["Si", 0.5, 0.25, 0.1574], ["Si", 0.75, 0.0, 0.1574], ["Si", 0.5, 0.75, 0.1574], ["Si", 0.75, 0.5, 0.1574], ["Si", 0.125, 0.125, 0.1181], ["Si", 0.375, 0.375, 0.1181], ["Si", 0.125, 0.625, 0.1181], ["Si", 0.375, 0.875, 0.1181], ["Si", 0.625, 0.125, 0.1181], ["Si", 0.875, 0.375, 0.1181], ["Si", 0.625, 0.625, 0.1181], ["Si", 0.875, 0.875, 0.1181], ["Si", 0.9981, 0.0008, 0.0775], ["Si", 0.2483, 0.2507, 0.0778], ["Si", 0.9986, 0.5022, 0.0789], ["Si", 0.2508, 0.7481, 0.0775], ["Si", 0.4978, 0.0014, 0.0783], ["Si", 0.7538, 0.2444, 0.0797], ["Si", 0.4967, 0.5023, 0.0784], ["Si", 0.7474, 0.7526, 0.078], ["Si", 0.123, 0.379, 0.0391], ["Si", 0.3712, 0.1251, 0.0382], ["Si", 0.1229, 0.8763, 0.0386], ["Si", 0.3742, 0.622, 0.0358], ["Si", 0.6219, 0.3672, 0.0442], ["Si", 0.8714, 0.1205, 0.0362], ["Si", 0.6208, 0.8747, 0.038], ["Si", 0.8727, 0.6276, 0.039], ["Si", 0.9814, 0.2708, 0.0006], ["Si", 0.2667, 0.9785, 0.9984], ["Si", 0.015, 0.7354, 0.9993], ["Si", 0.2234, 0.5209, 0.9971], ["Si", 0.5178, 0.2369, 0.0015], ["Si", 0.7156, 0.0204, 0.9966], ["Si", 0.478, 0.7708, 0.9978], ["Si", 0.7606, 0.473, 0.0068], ["O", 0.8614, 0.7072, 0.7684], ["Ba", 0.0408, 0.5599, 0.6282], ["O", 0.032, 0.8863, 0.7425], ["O", 0.2227, 0.0182, 0.9555], ["Ba", 0.2533, 0.5103, 0.4777], ["O", 0.9699, 0.7778, 0.9565], ["Ba", 0.8009, 0.0025, 0.7397], ["O", 0.445, 0.795, 0.6563], ["O", 0.5218, 0.7734, 0.4896], ["Ga", 0.1372, 0.7834, 0.5452], ["O", 0.8673, 0.3714, 0.9875], ["Ga", 0.3905, 0.1288, 0.4574], ["O", 0.2013, 0.2033, 0.5331], ["O", 0.3273, 0.3932, 0.7323], ["O", 0.8875, 0.466, 0.5644], ["O", 0.543, 0.4772, 0.4417], ["Ba", 0.5854, 0.979, 0.5284], ["O", 0.0586, 0.7594, 0.8389], ["O", 0.6559, 0.188, 0.8254], ["Ga", 0.6903, 0.674, 0.7579], ["O", 0.1034, 0.2969, 0.7697], ["Ga", 0.6939, 0.0196, 0.9011], ["O", 0.1188, 0.6302, 0.9891], ["Ga", 0.7534, 0.6164, 0.6753], ["O", 0.2647, 0.608, 0.6764], ["Ba", 0.1258, 0.9891, 0.815], ["Ba", 0.0114, 0.2019, 0.4673], ["Ga", 0.7246, 0.3867, 0.7309], ["O", 0.9116, 0.0706, 0.796], ["Ga", 0.9961, 0.7239, 0.7328], ["O", 0.0367, 0.4181, 0.5038], ["O", 0.3625, 0.8766, 0.8207], ["Ga", 0.131, 0.9954, 0.7153], ["Ga", 0.8295, 0.1491, 0.8332], ["O", 0.7401, 0.781, 0.5307], ["Ga", 0.9212, 0.5469, 0.5161], ["O", 0.1929, 0.3991, 0.8412], ["O", 0.8982, 0.225, 0.5523], ["O", 0.723, 0.2531, 0.4409], ["O", 0.3767, 0.0001, 0.5644], ["O", 0.2438, 0.1381, 0.863], ["Ba", 0.4072, 0.91, 0.8974], ["Ga", 0.3328, 0.7599, 0.6938], ["O", 0.4451, 0.3421, 0.8709], ["O", 0.4977, 0.0549, 0.6426], ["O", 0.3754, 0.7767, 0.7442], ["O", 0.3653, 0.244, 0.6088], ["O", 0.6417, 0.8663, 0.8806], ["Ga", 0.5708, 0.9019, 0.6444], ["O", 0.551, 0.0149, 0.7632], ["O", 0.595, 0.846, 0.5934], ["Ga", 0.5471, 0.164, 0.7853], ["Ga", 0.1961, 0.502, 0.7119], ["Ba", 0.3935, 0.6907, 0.5909], ["O", 0.3845, 0.8849, 0.4043], ["Ga", 0.4806, 0.4176, 0.7623], ["Ga", 0.631, 0.7439, 0.8448], ["O", 0.0306, 0.6701, 0.526], ["Ga", 0.771, 0.3384, 0.5565], ["Ga", 0.9244, 0.6859, 0.8194], ["Ba", 0.2632, 0.6617, 0.8044], ["O", 0.7032, 0.5031, 0.9641], ["Ga", 0.0089, 0.2759, 0.7235], ["O", 0.2843, 0.735, 0.522], ["Ga", 0.6921, 0.7156, 0.5772], ["O", 0.5469, 0.0992, 0.8944], ["O", 0.7506, 0.9718, 0.9524], ["O", 0.4327, 0.4976, 0.804], ["O", 0.3672, 0.3787, 0.4046], ["Ba", 0.9932, 0.7745, 0.4581], ["O", 0.8974, 0.3742, 0.4095], ["O", 0.2571, 0.7408, 0.4423], ["O", 0.6063, 0.7744, 0.7919], ["O", 0.2486, 0.1998, 0.4345], ["O", 0.5777, 0.2867, 0.7431], ["O", 0.5923, 0.5809, 0.5727], ["O", 0.243, 0.0843, 0.7438], ["Ga", 0.5127, 0.4918, 0.851], ["O", 0.0805, 0.3938, 0.6911], ["O", 0.6641, 0.4194, 0.8564], ["O", 0.1142, 0.6098, 0.745], ["O", 0.0357, 0.2284, 0.9598], ["O", 0.7271, 0.9335, 0.664], ["O", 0.6396, 0.3221, 0.5893], ["O", 0.1305, 0.3673, 0.5897], ["Ga", 0.4619, 0.8778, 0.7784], ["O", 0.7801, 0.656, 0.8472], ["Ba", 0.0025, 0.1562, 0.6256], ["O", 0.9587, 0.5163, 0.8207], ["O", 0.8834, 0.486, 0.904], ["O", 0.8391, 0.0505, 0.8764], ["Ga", 0.8497, 0.83, 0.6504], ["O", 0.0285, 0.0065, 0.4337], ["O", 0.1087, 0.9417, 0.5307], ["O", 0.3901, 0.2409, 0.7936], ["O", 0.616, 0.1283, 0.9893], ["O", 0.6692, 0.714, 0.7076], ["O", 0.4665, 0.3059, 0.9651], ["O", 0.5179, 0.0632, 0.4289], ["Ba", 0.7405, 0.7147, 0.9324], ["Ga", 0.6, 0.3351, 0.4679], ["Ga", 0.2644, 0.2447, 0.7558], ["O", 0.3402, 0.9897, 0.4867], ["O", 0.1582, 0.756, 0.5987], ["Ga", 0.0466, 0.368, 0.8171], ["O", 0.7858, 0.6873, 0.6244], ["O", 0.9754, 0.9196, 0.6327], ["O", 0.8456, 0.2778, 0.7348], ["O", 0.7307, 0.4517, 0.6805], ["Ga", 0.7894, 0.3855, 0.9348], ["O", 0.8013, 0.5828, 0.483], ["O", 0.9062, 0.302, 0.8399], ["Ba", 0.9913, 0.0162, 0.9339], ["O", 0.879, 0.875, 0.3955], ["O", 0.7273, 0.2527, 0.9133], ["O", 0.5047, 0.651, 0.8654], ["Ga", 0.1413, 0.8864, 0.632], ["Ga", 0.0222, 0.3441, 0.5507], ["O", 0.1986, 0.8721, 0.6826], ["O", 0.0612, 0.5528, 0.4307], ["Ga", 0.8272, 0.4611, 0.8534], ["Ga", 0.3622, 0.074, 0.612], ["Ga", 0.5995, 0.2548, 0.8777], ["Ga", 0.6811, 0.7038, 0.4852], ["Ga", 0.3606, 0.8144, 0.4806], ["O", 0.4744, 0.2389, 0.4865], ["O", 0.1994, 0.04, 0.6214], ["O", 0.3786, 0.4362, 0.5506], ["Ga", 0.5461, 0.4274, 0.5562], ["O", 0.3705, 0.8739, 0.9894], ["O", 0.6454, 0.507, 0.7595], ["O", 0.7263, 0.7657, 0.4374], ["Ga", 0.2809, 0.3084, 0.5687], ["O", 0.2421, 0.4769, 0.9531], ["O", 0.0232, 0.1215, 0.6998], ["O", 0.6592, 0.3811, 0.5168], ["Ba", 0.0909, 0.5912, 0.9094], ["Ga", 0.2468, 0.0363, 0.532], ["Ba", 0.2729, 0.2494, 0.9351], ["O", 0.9173, 0.6997, 0.6844], ["Ga", 0.3114, 0.2749, 0.8436], ["Ba", 0.5414, 0.2815, 0.6555], ["O", 0.5283, 0.7406, 0.9557]]}, "definitions": "The barrier for holes is the channel's valence edge less the insulator's, and that for electrons is the insulator's conduction edge less the channel's. By our own rule, the glass's valence edge passes over one filled level for every 20 anions, which in oxides usually puts it 0.2 to 0.7 eV under the highest, and with nitrogen can put it further. Its conduction edge passes over up to as many empty levels that are spread over fewer than ten atoms.", "run_times": ["r²SCAN and HSE06 on the channel's crystal in our DFT code (8 atoms): 26 s on 16 vCPUs (Intel Xeon).", "melt, quench and vibrations of the glass with PET-MAD, 6 runs (113 atoms): 2,467 to 2,678 s each on 4 vCPUs (AMD EPYC).", "r²SCAN relaxation of the glass in our DFT code, 6 runs (113 atoms): 236 to 598 s each on 16 vCPUs (AMD EPYC, Intel Xeon).", "levels of the glass in our DFT code, once with HSE06 and twice with dielectric-dependent PBE0, 6 runs (113 atoms): 511 to 1,018 s each on 16 vCPUs (AMD EPYC, Intel Xeon).", "melt and quench of the insulator on the channel with PET-MAD, 10 runs (231 atoms): 974 to 4,898 s each on 16 vCPUs (AMD EPYC, Intel Xeon).", "r²SCAN relaxation of the stack in our DFT code, 10 runs (231 atoms): 194 to 571 s each on 16 vCPUs (AMD EPYC, Intel Xeon)."]}